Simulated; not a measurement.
{"formula": "Zr2AuAl", "space_group": "Pmmm", "property": "Bader charges", "method": {"name": "r²SCAN, with Bader's analysis of the density", "program": "our DFT code", "known_error": "In our tests on over 100 crystals, our DFT code's and VASP's mean charges of an element differed by 0.01 e in the median, and by about 0.3 e at most, in perchlorates, where our DFT code's match a calculation with all the electrons."}, "notes": ["A Bader charge is not an oxidation state: in a salt it's usually smaller, and in an alloy it also counts how the atoms share the space.", "Our own script averages the atoms' charges, and gives any maximum of the density on a bond between two like atoms of a non-metal or metalloid to those atoms.", "Electrons between the atoms, as in an electride, count as an atom's unless the density has a maximum there.", "The values leave out spin–orbit coupling."], "structure": {"cell": {"a": 3.237, "b": 4.145, "c": 5.755}, "sites": [["Zr", "2q", 0, 0, 0.2501], ["Au", "1f", 0.5, 0.5, 0], ["Al", "1h", 0.5, 0.5, 0.5]], "relaxed_in": "r²SCAN", "starting_structure": "a calculated one from the Alexandria database"}, "values": {"mean_charges_e": {"Zr": 1.09, "Au": -1.9, "Al": -0.29}, "mean_basin_volumes_Å3": {"Zr": 16.1, "Au": 26.6, "Al": 18.4}}, "ground_state": {"method": "r²SCAN", "program": "our DFT code", "energy_above_hull_meV_per_atom": 69, "magnetic_order": "none"}, "run_times": {"this_property": ["Our DFT code, r²SCAN single point with Bader charges (4 atoms, 2,560 k-points): 30 s on 4 vCPUs (Intel Xeon)."]}}